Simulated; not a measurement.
{"formula": "Ba3WO6", "space_group": "P-1", "property": "effective masses", "method": {"name": "r²SCAN without spin–orbit coupling or phonons, as the bare bands' conductivity masses, averaged over each edge's carriers at 300 K", "program": "The DFT code and BoltzTraP2 26.3.1", "known_error": "We have no test on bands as narrow as its holes', whose masses depend strongly on the functional, and whose real carriers often hop as small polarons, while in our tests the electrons' masses of 12 semiconductors were 8% off HSE06's."}, "notes": ["A carrier's mass is the harmonic mean over directions.", "The distance to the next band is the least at one k-point, among the states within 0.1 eV of the edge.", "Spin–orbit coupling on its heavy atoms can change the masses markedly.", "Coordinates of k are in the reciprocal axes of the conventional cell.", "The remaining notes are on the crystal's structure and ground state.", "In a wide-gap oxide of Ti, V, Nb, Ta, Mo or W, the gap in r²SCAN is typically 0 to 15% below the measured edge of absorption, by our tests."], "structure": {"cell": {"a": 6.063, "b": 6.541, "c": 8.785, "alpha": 86.46, "beta": 90.06, "gamma": 89.73}, "sites": [["Ba", "2i", 0.2462, 0.2945, 0.2423], ["Ba", "2i", 0.2461, 0.7775, 0.4989], ["Ba", "2i", 0.2488, 0.8219, 0.0348], ["W", "2i", 0.2542, 0.2224, 0.7358], ["O", "2i", 0.0043, 0.0321, 0.729], ["O", "2i", 0.0692, 0.4481, 0.686], ["O", "2i", 0.1975, 0.2331, 0.9531], ["O", "2i", 0.3076, 0.1777, 0.5255], ["O", "2i", 0.4428, 0.9771, 0.7911], ["O", "2i", 0.4831, 0.6198, 0.257]], "relaxed_in": "r²SCAN", "starting_structure": "a calculated one from the Alexandria database"}, "values": {"electron_mass_mₑ": 0.98, "electron_masses_by_direction_mₑ": {"at 22° from [110]": 0.7, "at 18° from [1−10]": 0.99, "at 5° from c": 1.6}, "electron_density_of_states_mass_mₑ": 1.4, "effective_density_of_conduction_states_at_300_K_per_cm3": 4.2e+19, "conduction_bottom_at": "Γ", "distance_to_the_next_conduction_band_eV": 0.12, "hole_mass_mₑ": 4.5, "hole_masses_by_direction_mₑ": {"at 7° from the normal to the bc plane": 2.1, "at 12° from the normal to the ab plane": 9.6, "at 13° from b": 12}, "hole_density_of_states_mass_mₑ": 7.6, "effective_density_of_valence_states_at_300_K_per_cm3": 5.2e+20, "valence_top_at": "zone-boundary point k = (0, 0.5, 0.5)", "distance_to_the_next_valence_band_eV": 0.03}, "ground_state": {"method": "r²SCAN", "program": "dft", "energy_above_hull_meV_per_atom": 37, "magnetic_order": "none"}, "notes_on_the_results": {"notes": ["The remaining notes are on the crystal's structure and ground state.", "The crystal lies 37 meV per atom above another structure of this formula, one built by analogy with a form of Sr₃WO₆, in space group P1."]}, "run_times": {"this_property": ["r²SCAN single point with band energies, 5 runs (20 atoms, 32 k-points): from 14 s (bands at 76 k-points) to 35 s (bands at 320 k-points) on 16 vCPUs (AMD EPYC), summing to 2.1 min.", "BoltzTraP2, band interpolation and Boltzmann transport (20 atoms, 10 bands, 609 irreducible k-points): 8 s on 4 vCPUs (AMD EPYC).", "Together these used 34 vCPU-minutes."]}}